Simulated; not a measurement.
{"formula": "YSc3O6", "space_group": "Ia-3", "property": "a calculation that gave no result", "of": {"calculation": "a search for hops in a learned potential", "settings": {"ion": "Y", "by": "interstitial"}}, "method": {"name": "a search for hops in a learned potential, for the crystal as relaxed in r²SCAN", "program": "UPET 0.3.1, and the DFT code"}, "notes": ["The remaining notes are on the crystal's structure and ground state.", "The gap in r²SCAN is typically 20 to 30% too narrow, by our tests."], "structure": {"cell": {"a": 10.032}, "sites": [["Y", "8a", 0, 0, 0], ["Sc", "24d", 0.2804, 0, 0.25], ["O", "48e", 0.1022, 0.1484, 0.6318]], "relaxed_in": "r²SCAN", "starting_structure": "an ordered model of a disordered alloy, made by putting other elements into a structure from the Materials Project or the Crystallography Open Database and relaxing it with the learned potential PET-OMat"}, "ground_state": {"method": "r²SCAN", "program": "dft", "energy_above_hull_meV_per_atom": 33, "magnetic_order": "none"}, "notes_on_the_results": {"notes": ["No barrier is given for interstitial Y, since the search in the learned potential failed to reach the saddle of a hop that may decide the barrier, and a second search, in PET-OMat, gave no sound path either. So DFT had no sound path to calculate. The search ran in the learned potential PET-MAD, in a supercell of 80 atoms that repeats every 10.0 Å, with the crystal's lattice held. The interstitial and its saddles were then relaxed again in a cell of 320 atoms (17.4 Å), whose energies are given. The potential has no notion of charge. The interstitial can rest in several forms. Form A is at (0.25, 0.25, 0.25), with 6 O at 2.17 Å and 6 Sc at 2.87 Å. Form B, which is 0.01 eV lower, is a pair of Y atoms 3.09 Å apart that share one Y site. Energies are counted from the interstitial's lowest form. The interstitial's lowest hops are one from form B to form A, in which 2 atoms move together, by 2.80 and 1.54 Å, with its saddle at 1.03 eV; one from form B to form B, in which 3 atoms move together, by 3.70, 1.54 and 1.54 Å, at 2.30 eV. Of 8 candidate hops, 3 were followed to a saddle, and 1 of those proved to be several hops in a row. As the potential relaxes them, without DFT, the hops that it followed to a saddle cross the crystal along ⟨111⟩ at 1.03 eV, which is at best an upper limit. That figure doesn't count as a value. Halfway along, and roughly relaxed by the potential in the smaller cell, one hop whose saddle wasn't reached lies at 2.79 eV. The search broke down there, so that is no result. Its band had its highest image at 22.49 eV when given up, which is no result either. The search was then repeated with PET-OMat as the potential. As the potential relaxes them, without DFT, the hops that it followed to a saddle cross the crystal along ⟨111⟩ at 1.58 eV, which fails a check and may be far off. That figure doesn't count as a value. Halfway along, and roughly relaxed by the potential in the smaller cell, one hop whose saddle wasn't reached lies at 1.03 eV. The search broke down there, so that is no result. Its band had its highest image at 27.60 eV when given up, which is no result either. Every barrier, place, length and energy here, but the perfect crystal's, comes from structures that the learned potential relaxed and DFT didn't. Fixed settings of the search for hops, unless a run says otherwise: BFGS relaxes the defect's forms to 0.015 eV/Å or for 150 steps, whichever comes first. A band starts with 5 to 9 images between its ends, and has springs of 1 eV/Å² and the improved tangent. FIRE moves it to 0.3 eV/Å or for 25 steps, and then, with its top image climbing and looser limits for the others, to 0.04 eV/Å or for 80 steps. A band that passes a resting place is split there. A top image that hasn't settled is then moved on its own, by BFGS. A hop is given up if its ends relax to other places, if over 0.12 eV/Å is left on its top image, or if an atom jumps over 2.2 Å between images. In a larger cell BFGS relaxes each form and saddle to 0.01 eV/Å or for 110 steps, with a saddle kept from moving along its band. Any band still running 120 minutes into the search is stopped, and so is any relaxation at 180 minutes. Within one search, any second potential only recalculates the energies, with no atom moved, and its figures aren't given here."]}, "run_times": {"this_calculation": ["The learned potential PET-MAD, relaxations and nudged elastic bands for an interstitial's hops (81 atoms, at least 3 paths, minima and saddles relaxed again with 321 atoms): 39 min on 16 vCPUs (Intel Xeon).", "The learned potential PET-OMat, relaxations and nudged elastic bands for an interstitial's hops (81 atoms, at least 3 paths, minima and saddles relaxed again with 321 atoms): 67 min on 16 vCPUs (AMD EPYC).", "Together these used 28 vCPU-hours."]}}